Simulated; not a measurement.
{"conductor": "Al3Sc (L12)", "boundary": "Σ9 (221)[1-10] symmetric tilt boundary", "disorientation_deg": 38.9, "series": ["The resistance of grain boundaries in Al3Sc (L12): symmetric tilt about [1-10]", "The resistance of grain boundaries in Al3Sc (L12): the misorientation of the (114) twin, on other planes through [1-10]", "The resistance of the Σ9 (221)[1-10] symmetric tilt boundary in cubic conductors"], "method": "Landauer transmission at zero bias between two semi-infinite perfect crystals, from plane-wave PAW DFT in our DFT code, in r²SCAN, PBEsol and LAK (the meta-GGA of Lebeda, Aschebrock and Kümmel), all on one structure. The junction's potential comes from a slab of 140 atoms, with about 15 Å or more of each crystal, k-points that span 38 Å or more, a Gaussian smearing of 0.1 eV and no search for lower electronic states. The program then solved that slab again with Fermi–Dirac occupations at 300 K, on k-points that it chose for an error of 1% in the resistance (210 inequivalent ones in r²SCAN, where the table of runs counts the first run's). Each crystal's potential comes from a bulk run of its own. The plane waves fade out smoothly around 330 eV in r²SCAN, 300 eV in PBEsol and 570 eV in LAK. The conductance per area, G, is averaged over the electrons' energies at 300 K, with the atoms at rest, and is summed over 430 inequivalent k-points in r²SCAN, which the program refined. With G₁ and G₂ the perfect crystals' ballistic conductances, the specific resistance is 1/G − (1/G₁ + 1/G₂)/2, a formula that takes the arriving electrons' directions to be randomised. 1 fΩ m² is 10⁻¹⁵ Ω m².", "structure_found_by": "The clean boundary is flat, ordered and at 0 K. 514 trials on interatomic potentials, ranked by the learned potential PET-MAD, proposed its forms, at the crystal's own composition. r²SCAN relaxed the best in a periodic bicrystal, whose boundaries are about 13 Å apart, and this is the lowest that ended soundly, or the simplest that ties with it. It was then set between two perfect crystals at r²SCAN's lattice, which were held at the offset of that bicrystal's grains, and r²SCAN relaxed the 18 Å between them again, in a slab with about 7 Å or more of each.", "tests": "On 15 ordered grain boundaries in 11 conductors, 25 Å of each crystal in the slab changed the resistance by at most 0.5%. Relaxing a region about 10 Å thicker around each of those boundaries changed its resistance by at most 2%. As a second code, SIESTA with TBtrans repeated 200 of our smaller ordered boundaries in PBEsol, on the same structures and by the same formula. Of those, 95 had a guest, and 183 were drawn at random. It gave no result on 2 more. Our DFT code's whole resistance differed from SIESTA's by a median 1.3%, and by at most 20%.", "lab_check": "We found no usable measurement of the resistance of a boundary or fault in such a compound. On elemental metals' clean boundaries this method missed its lab check, as in earlier studies, since real polycrystals resisted up to several times as much.", "results": {"r²SCAN": {"specific_resistance_fOhm_m2": 1.73, "conductance_per_fOhm_m2": 0.2836, "perfect_crystal's_ballistic_conductance_per_fOhm_m2": 0.558, "percent_of_channels_reflected": 49.2, "program's_estimate_of_the_k_sum's_error_in_the_conductance_percent": 0.7}, "PBEsol": {"specific_resistance_fOhm_m2": 1.72, "conductance_per_fOhm_m2": 0.2853, "perfect_crystal's_ballistic_conductance_per_fOhm_m2": 0.56, "percent_of_channels_reflected": 49.0, "program's_estimate_of_the_k_sum's_error_in_the_conductance_percent": 0.7}, "LAK": {"specific_resistance_fOhm_m2": 1.77, "conductance_per_fOhm_m2": 0.2811, "perfect_crystal's_ballistic_conductance_per_fOhm_m2": 0.558, "percent_of_channels_reflected": 49.6, "program's_estimate_of_the_k_sum's_error_in_the_conductance_percent": 0.7}}, "range_across_methods_as_percent_of_their_mean": 2.7, "resistivity_that_one_such_boundary_across_a_line_every_10_nm_would_add_uOhm_cm": {"r²SCAN": 17.3, "PBEsol": 17.2, "LAK": 17.7}, "copper_calculated_likewise": {"boundary": "Σ5 (210)[001] symmetric tilt boundary", "specific_resistance_fOhm_m2": {"r²SCAN": 0.142, "PBEsol": 0.14, "LAK": 0.146}, "this_boundary's_over_that": {"r²SCAN": 12, "PBEsol": 12, "LAK": 12}}, "the_boundary": {"about": "In r²SCAN, for the clean boundary in the periodic bicrystal. A bond joins unlike atoms within 3.61 Å. An atom is disturbed if its neighbours lie, as a root mean square, over a tenth of the shortest bond from their places in either grain.", "lattice_constants_A": [4.087, 4.087, 4.087], "energy_J_m2": 0.931, "excess_volume_A3_per_A2": 0.35, "repeat's_area_A2": 50.1, "the_boundary's_plane_is": "no mirror or glide plane", "disturbed_atoms_per_nm2": 31.9, "net_bonds_missing_per_nm2": 8.0, "shortest_distances_A": {"bicrystal": {"Al–Al": 2.59, "Al–Sc": 2.83, "Sc–Sc": 3.93}, "bulk": {"Al–Al": 2.89, "Al–Sc": 2.89, "Sc–Sc": 4.09}}}, "its_electrons": {"method": "r²SCAN", "percent_reflected_at_0.15_eV_below_the_Fermi_level_at_it_and_0.15_eV_above": [48, 49, 52]}, "structure": {"repeat_in_the_plane_A": [[5.7793, 0.0, 0.0], [2.8897, 8.669, 0.0]], "lower_crystal": {"fills_the_heights_below_A": 3.532, "vectors_A": [[5.7793, 0.0, 0.0], [-2.8897, 8.669, 0.0], [0.0, -3.8529, 1.3622]], "atoms_A": [["Sc", 5.779, 9.28, 4.554], ["Al", 4.335, 7.836, 6.597], ["Al", 7.224, 7.836, 6.597], ["Al", 5.779, 10.244, 7.278]]}, "atoms_between_A": [["Al", 7.224, 6.867, 3.885], ["Al", 4.335, 6.867, 3.885], ["Al", 5.779, 0.607, 4.56], ["Sc", 2.89, 0.61, 4.56], ["Al", 1.442, 3.025, 5.23], ["Al", 4.337, 3.025, 5.23], ["Al", 2.89, 5.428, 5.929], ["Sc", 5.779, 5.425, 5.953], ["Al", 7.221, 7.833, 6.609], ["Al", 4.338, 7.833, 6.609], ["Sc", 5.779, 1.573, 7.265], ["Al", 2.89, 1.593, 7.275], ["Al", 1.44, 3.988, 7.983], ["Al", 4.339, 3.988, 7.983], ["Sc", 2.89, 6.41, 8.655], ["Al", 5.779, 6.391, 8.71], ["Al", 1.452, 0.132, 9.328], ["Al", 4.327, 0.132, 9.328], ["Sc", 2.89, 2.584, 9.993], ["Al", 5.779, 2.565, 10.026], ["Al", 4.399, 4.907, 10.704], ["Al", 7.16, 4.907, 10.704], ["Al", 2.89, 7.532, 11.419], ["Sc", 5.779, 7.341, 11.483], ["Al", 1.438, 1.093, 11.911], ["Al", 4.341, 1.093, 11.911], ["Sc", 2.89, 5.22, 13.105], ["Al", 5.779, 5.029, 13.118], ["Al", 4.287, 2.816, 13.845], ["Al", 1.493, 2.816, 13.845], ["Al", 2.89, 0.331, 14.265], ["Sc", 5.779, 0.295, 14.297], ["Al", 7.197, 6.625, 15.068], ["Al", 4.362, 6.625, 15.068], ["Al", 2.89, 4.242, 15.84], ["Sc", 5.779, 4.219, 15.845], ["Al", 4.328, 1.798, 16.45], ["Al", 1.451, 1.798, 16.45], ["Al", 2.89, 8.066, 17.12], ["Sc", 5.779, 8.065, 17.121], ["Al", 7.223, 5.672, 17.849], ["Al", 4.336, 5.672, 17.849], ["Al", 5.779, 3.232, 18.524], ["Sc", 2.89, 3.246, 18.522], ["Al", 4.332, 0.837, 19.188], ["Al", 1.447, 0.837, 19.188], ["Al", 5.779, 7.108, 19.879], ["Sc", 2.89, 7.108, 19.887], ["Al", 4.34, 4.695, 20.563], ["Al", 7.219, 4.695, 20.563], ["Al", 2.89, 2.279, 21.246], ["Sc", 5.779, 2.278, 21.242]], "upper_crystal": {"fills_the_heights_above_A": 21.591, "vectors_A": [[-5.7793, 0.0, 0.0], [2.8897, -8.669, 0.0], [0.0, 3.8529, 1.3622]], "atoms_A": [["Sc", 2.89, -0.611, 17.164], ["Al", 4.335, 0.833, 19.207], ["Al", 1.445, 0.833, 19.207], ["Al", 2.89, -1.575, 19.888]]}}, "run_times": ["r²SCAN relaxation between two leads, in our DFT code (92 atoms): 12 s on one H200.", "r²SCAN transmission in our DFT code (140 atoms): 155 s on one H200.", "PBEsol transmission in our DFT code (140 atoms): 157 s on one H200.", "LAK transmission in our DFT code (140 atoms): 270 s on one H200."]}